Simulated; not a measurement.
{"material": "amorphous SiO₂/largely crystalline HfO₂ with an oxide layer of 50% Ba and 50% In", "family": "dipole layers between amorphous silica and largely crystalline hafnia", "design": {"dopant": "In", "codopant": "Ba", "share": 50}, "added_cations_1e14_per_cm2": {"Ba": 3.63, "In": 3.63}, "method": "Learned potentials made this structure. NEP89 quenched the two films, and PET-MAD relaxed them, and then, with every mass set to 25 u, melted the middle of the stack at 5000 K, held it at 3200 K for 4.5 ps, cooled it to 1400 K in 9 ps and then to 100 K, and relaxed it. r²SCAN at 500 eV (PAW, Γ point, dipole correction) then relaxed it for up to 12 steps, towards 0.12 eV/Å. Atoms tagged 0 stayed where the potentials put them, and those tagged 2 moved as one body. The undoped stacks' and crystalline oxides' values were calculated beforehand in the DFT code, with the same PAW files. A threshold shift is the vacuum step of a blank, which is the same stack with a layer of HfO₂, less this stack's.", "check_against_measurements": "This method missed its check: for six elements, differences between mean shifts were 0.32 V off, where 0.25 was allowed and predicting no change gives 0.44. That supports a large change's direction, and not its size. The other quantities are unchecked. No measured shift was compared for Ba. No measured shift was compared for In.", "limits": "There is no silicon channel, gate metal or fixed charge, and the layer was put at the interface by hand. The potentials have no explicit long-range electrostatics. PET-MAD's energies favour large dipoles more than r²SCAN's do, so it probably exaggerates differences between layers. The slab's free faces can set its gap. The melt's height is fixed by an assumed volume for each oxide, which the added thickness mostly repeats.", "note": "This is one small glass. Its step scatters from glass to glass by 0.6 to 1.2 V, depending on the layer, so only the mean of many is a prediction. A state's shares are as the DFT code divides it among the atoms, and another division would give other shares.", "zero_of_the_shifts": "The blank only adds HfO₂ to HfO₂, which should shift nothing, yet its vacuum step lies 0.26 ± 0.05 V from that of the stack with no layer, for an unknown cause. So the zero of these shifts is unsure by about that much, and those from the blank were mostly more negative than the measured ones.", "threshold_shift_of_all_cells_V": {"mean": -0.942, "standard_error": 0.076, "cells": 127, "mean_from_the_stack_with_no_layer": -0.672}, "r2SCAN": {"vacuum_step_hafnia_less_silica_eV": -0.605, "slab_gap_eV": 3.265, "highest_filled_state_shares": {"Si": 0.03, "O": 0.92, "Hf": 0.01, "Ba": 0.03, "In": 0.0}, "lowest_empty_state_shares": {"Si": 0.03, "O": 0.58, "Hf": 0.05, "Ba": 0.03, "In": 0.31}, "threshold_shift_V": -0.662, "largest_force_left_eV_per_angstrom": 0.097, "dopants": {"Ba": {"effective_coordination_number": 5.38, "oxygen_bond_angstrom": 2.666, "share_of_its_oxygens_on_Si": 0.73, "share_of_its_oxygens_on_Hf": 0.41}, "In": {"effective_coordination_number": 4.85, "oxygen_bond_angstrom": 2.136, "share_of_its_oxygens_on_Si": 0.38, "share_of_its_oxygens_on_Hf": 0.62}}, "Si_O_Si_bridges": 42, "oxygens_on_one_Si": 12, "O_O_bonds": 0}, "structure_from_the_learned_potentials": {"cell_angstrom": [10.5, 10.5, 29.0], "elements": "Si O Si O O O O O O Si O O Si O O O Si O O O Si O O O Si O O O O O Si O Si Si Si Si Si Si O O O O O Si Si O O O Si O O Si O Si Si O O Si O Si O O O O Si O O O O O Si O O O O Hf O O O O Hf O O Hf O Hf Hf O O O O O Hf O Hf O Hf O Hf Hf Hf O Hf O Hf O Hf O Hf O O Hf O O Hf O Hf O O O O O O Hf Hf Hf Hf O O O O Hf O O O O O O O O O Hf O O O O O O O Ba O O In In O In Ba O O Ba In Ba", "tags": "110101100111101110000000111110101111000111001001001010011001101110010001122221121222121211112112111212122211222112112211121112211222222211112212111111111111111111", "positions_angstrom": [[8.924, 1.983, 11.351], [7.907, 2.298, 12.519], [9.562, 9.841, 6.337], [6.666, 5.462, 15.101], [8.583, 8.67, 5.729], [10.161, 3.118, 11.519], [9.614, 0.492, 11.497], [3.155, 3.699, 7.893], [9.185, 4.072, 5.633], [2.27, 6.421, 10.416], [3.534, 9.466, 10.038], [0.039, 8.585, 12.297], [7.039, 7.93, 9.607], [2.905, 9.26, 7.625], [1.516, 0.208, 12.505], [5.818, 3.232, 9.846], [2.194, 9.111, 9.165], [1.441, 1.63, 7.328], [7.373, 2.01, 5.812], [2.531, 6.176, 7.342], [7.741, 3.559, 6.264], [5.068, 5.57, 7.622], [2.299, 7.861, 5.402], [6.284, 1.317, 8.084], [0.405, 10.03, 11.544], [1.425, 2.98, 9.661], [7.859, 6.802, 10.491], [6.479, 1.502, 15.375], [7.221, 9.289, 10.602], [8.574, 0.166, 7.354], [4.359, 8.292, 10.759], [7.752, 3.458, 7.919], [10.462, 7.348, 13.44], [6.944, 2.557, 8.995], [6.72, 10.464, 14.948], [6.718, 9.207, 12.174], [7.122, 0.737, 6.827], [2.515, 6.272, 5.725], [0.587, 4.054, 7.348], [1.429, 6.673, 13.456], [6.784, 10.386, 13.267], [3.416, 5.513, 9.738], [2.121, 0.061, 5.424], [1.067, 1.28, 5.759], [5.704, 5.162, 13.856], [4.037, 5.784, 5.248], [10.129, 0.573, 5.425], [9.284, 6.295, 12.848], [3.575, 5.255, 8.177], [0.416, 9.106, 6.849], [5.505, 9.488, 15.5], [7.108, 8.424, 6.428], [4.291, 5.958, 13.756], [5.492, 5.781, 6.062], [1.964, 9.177, 6.299], [5.439, 7.603, 9.789], [0.524, 9.369, 20.609], [1.657, 3.068, 8.064], [7.347, 8.009, 7.988], [1.101, 3.715, 11.063], [8.182, 1.969, 9.919], [6.373, 9.893, 6.269], [1.711, 7.559, 9.417], [1.145, 5.372, 10.93], [7.828, 6.522, 12.121], [0.985, 2.749, 5.05], [1.237, 5.369, 5.177], [7.338, 7.902, 12.867], [6.233, 7.219, 5.796], [6.572, 4.59, 5.736], [0.334, 4.105, 5.747], [5.366, 3.557, 13.868], [7.512, 7.19, 20.259], [2.324, 8.198, 22.129], [0.561, 3.264, 23.944], [4.073, 7.084, 22.416], [5.818, 5.677, 21.93], [0.134, 4.493, 19.584], [4.268, 2.244, 20.372], [7.577, 0.457, 23.881], [5.998, 8.521, 19.802], [4.069, 3.268, 23.943], [0.567, 0.455, 23.887], [4.066, 1.833, 22.418], [2.226, 3.387, 12.224], [0.573, 7.081, 22.423], [9.317, 3.064, 19.087], [7.564, 3.267, 23.94], [8.677, 1.186, 18.022], [1.458, 5.368, 17.236], [9.765, 3.381, 17.163], [3.608, 1.251, 13.952], [9.315, 4.417, 23.518], [2.626, 8.576, 16.229], [6.821, 1.051, 18.763], [2.311, 0.421, 21.933], [5.57, 3.825, 19.986], [3.999, 0.922, 16.776], [9.677, 10.368, 19.74], [2.315, 4.416, 23.518], [2.218, 8.632, 19.978], [5.816, 2.948, 22.123], [4.526, 2.266, 15.298], [4.065, 5.708, 23.884], [0.563, 1.83, 22.416], [4.079, 8.516, 23.944], [1.166, 3.504, 16.549], [5.56, 2.66, 18.297], [5.818, 4.418, 23.512], [7.572, 8.517, 23.942], [5.823, 8.201, 22.121], [2.009, 5.398, 19.238], [0.734, 3.822, 14.497], [9.316, 5.677, 21.937], [3.514, 1.517, 18.668], [8.123, 9.951, 15.558], [9.326, 9.669, 23.514], [9.326, 8.198, 22.129], [5.227, 10.351, 18.867], [10.179, 7.802, 14.988], [10.499, 1.678, 20.024], [0.577, 8.514, 23.95], [7.875, 4.541, 19.43], [4.182, 9.335, 17.169], [9.234, 6.109, 19.719], [7.568, 1.833, 22.412], [5.826, 9.666, 23.513], [7.644, 9.848, 19.671], [0.706, 1.43, 15.587], [5.82, 0.424, 21.93], [7.564, 5.709, 23.89], [7.572, 7.084, 22.417], [4.069, 0.457, 23.886], [2.314, 2.945, 22.132], [9.321, 0.424, 21.926], [2.309, 5.672, 21.934], [6.73, 5.399, 12.518], [7.487, 2.133, 20.238], [3.991, 4.881, 19.583], [2.746, 10.134, 18.735], [0.567, 5.706, 23.895], [2.324, 9.666, 23.518], [4.126, 7.975, 20.416], [9.315, 2.951, 22.124], [3.086, 3.622, 15.524], [2.356, 7.3, 18.52], [5.086, 9.022, 12.018], [9.542, 6.804, 17.928], [5.543, 7.991, 17.947], [3.059, 8.844, 13.793], [10.381, 9.471, 17.914], [3.238, 7.302, 11.436], [9.819, 0.243, 16.431], [0.811, 7.576, 16.962], [0.996, 9.894, 9.983], [1.576, 1.895, 13.718], [5.237, 2.008, 11.774], [2.183, 2.876, 18.203], [0.723, 6.832, 20.3], [7.603, 7.413, 16.301], [2.474, 4.937, 13.876], [8.465, 3.575, 14.557]]}, "structure_after_r2SCAN": {"cell_angstrom": [10.5, 10.5, 29.0], "elements": "Si O Si O O O O O O Si O O Si O O O Si O O O Si O O O Si O O O O O Si O Si Si Si Si Si Si O O O O O Si Si O O O Si O O Si O Si Si O O Si O Si O O O O Si O O O O O Si O O O O Hf O O O O Hf O O Hf O Hf Hf O O O O O Hf O Hf O Hf O Hf Hf Hf O Hf O Hf O Hf O Hf O O Hf O O Hf O Hf O O O O O O Hf Hf Hf Hf O O O O Hf O O O O O O O O O Hf O O O O O O O Ba O O In In O In Ba O O Ba In Ba", "tags": "110101100111101110000000111110101111000111001001001010011001101110010001122221121222121211112112111212122211222112112211121112211222222211112212111111111111111111", "positions_angstrom": [[8.9, 2.06, 11.358], [7.96, 2.364, 12.591], [9.562, 9.841, 6.337], [6.73, 5.71, 15.023], [8.583, 8.67, 5.729], [10.152, 3.175, 11.486], [9.578, 0.56, 11.376], [3.155, 3.699, 7.893], [9.185, 4.072, 5.633], [2.205, 6.464, 10.37], [3.574, 9.426, 10.035], [0.113, 8.714, 12.158], [7.028, 7.966, 9.585], [2.905, 9.26, 7.625], [1.496, 0.412, 12.379], [5.69, 3.345, 9.683], [2.223, 9.151, 9.157], [1.441, 1.63, 7.328], [7.373, 2.01, 5.812], [2.531, 6.176, 7.342], [7.741, 3.559, 6.264], [5.068, 5.57, 7.622], [2.299, 7.861, 5.402], [6.284, 1.317, 8.084], [0.419, 10.173, 11.433], [1.393, 2.995, 9.646], [7.944, 6.923, 10.459], [6.463, 1.648, 15.317], [7.137, 9.371, 10.506], [8.574, 0.166, 7.354], [4.369, 8.218, 10.744], [7.752, 3.458, 7.919], [10.503, 7.519, 13.334], [6.866, 2.607, 8.964], [6.684, 10.643, 14.778], [6.698, 9.302, 12.092], [7.122, 0.737, 6.827], [2.515, 6.272, 5.725], [0.587, 4.054, 7.348], [1.46, 6.843, 13.377], [6.663, 10.555, 13.097], [3.351, 5.53, 9.721], [2.121, 0.061, 5.424], [1.067, 1.28, 5.759], [5.754, 5.378, 13.803], [4.037, 5.784, 5.248], [10.129, 0.573, 5.425], [9.351, 6.428, 12.785], [3.575, 5.255, 8.177], [0.416, 9.106, 6.849], [5.485, 9.663, 15.336], [7.108, 8.424, 6.428], [4.342, 6.151, 13.676], [5.492, 5.781, 6.062], [1.964, 9.177, 6.299], [5.454, 7.539, 9.773], [0.457, 9.6, 20.385], [1.657, 3.068, 8.064], [7.347, 8.009, 7.988], [1.071, 3.804, 11.008], [8.025, 2.065, 9.999], [6.373, 9.893, 6.269], [1.673, 7.626, 9.39], [1.029, 5.446, 10.812], [7.901, 6.684, 12.086], [0.985, 2.749, 5.05], [1.237, 5.369, 5.177], [7.473, 8.097, 12.81], [6.233, 7.219, 5.796], [6.572, 4.59, 5.736], [0.334, 4.105, 5.747], [5.452, 3.773, 13.855], [7.46, 7.43, 19.974], [2.247, 8.406, 21.84], [0.484, 3.472, 23.655], [3.996, 7.292, 22.127], [5.741, 5.885, 21.641], [0.068, 4.692, 19.361], [4.227, 2.444, 20.094], [7.5, 0.665, 23.592], [5.931, 8.78, 19.58], [3.992, 3.476, 23.654], [0.49, 0.663, 23.598], [3.99, 2.041, 22.129], [2.247, 3.576, 12.125], [0.496, 7.289, 22.134], [9.256, 3.274, 18.855], [7.488, 3.475, 23.651], [8.647, 1.42, 17.725], [1.414, 5.56, 17.012], [9.74, 3.611, 16.946], [3.65, 1.518, 13.82], [9.238, 4.625, 23.228], [2.578, 8.753, 16.009], [6.769, 1.265, 18.409], [2.234, 0.628, 21.644], [5.529, 4.015, 19.692], [3.904, 1.074, 16.562], [9.619, 10.565, 19.49], [2.238, 4.624, 23.229], [2.125, 8.817, 19.725], [5.74, 3.156, 21.834], [4.534, 2.486, 15.238], [3.988, 5.916, 23.595], [0.486, 2.038, 22.126], [4.002, 8.724, 23.655], [1.156, 3.692, 16.382], [5.471, 2.861, 17.968], [5.741, 4.626, 23.223], [7.495, 8.725, 23.653], [5.746, 8.408, 21.832], [1.962, 5.583, 19.012], [0.767, 4.014, 14.348], [9.239, 5.885, 21.648], [3.435, 1.673, 18.45], [8.124, 10.132, 15.283], [9.249, 9.877, 23.224], [9.249, 8.406, 21.84], [5.167, 10.57, 18.621], [10.188, 8.052, 14.836], [10.437, 1.878, 19.764], [0.5, 8.721, 23.661], [7.797, 4.748, 19.156], [4.118, 9.493, 16.974], [9.161, 6.316, 19.46], [7.491, 2.041, 22.122], [5.749, 9.874, 23.224], [7.585, 10.083, 19.347], [0.721, 1.617, 15.432], [5.743, 0.632, 21.641], [7.487, 5.917, 23.601], [7.496, 7.292, 22.128], [3.992, 0.665, 23.597], [2.237, 3.153, 21.843], [9.244, 0.631, 21.637], [2.232, 5.88, 21.645], [6.769, 5.588, 12.449], [7.376, 2.336, 19.924], [3.947, 5.078, 19.328], [2.68, 10.301, 18.487], [0.49, 5.914, 23.606], [2.247, 9.874, 23.229], [4.045, 8.224, 20.152], [9.238, 3.159, 21.835], [3.118, 3.857, 15.439], [2.331, 7.473, 18.283], [5.112, 8.899, 12.013], [9.51, 6.958, 17.668], [5.482, 8.181, 17.751], [3.019, 9.084, 13.626], [10.335, 9.644, 17.691], [3.204, 7.283, 11.399], [9.8, 0.414, 16.194], [0.779, 7.758, 16.749], [1.05, 10.022, 9.896], [1.607, 2.088, 13.59], [5.32, 2.269, 11.777], [2.134, 3.079, 18.043], [0.637, 7.062, 20.018], [7.57, 7.684, 16.196], [2.527, 5.137, 13.794], [8.503, 3.817, 14.528]]}, "run_times": ["melt and quench of 2 cells with the learned potential PET-MAD, 64 runs (162 atoms): 2,210 to 11,181 s each on 4 vCPUs (AMD EPYC, Intel Xeon).", "r²SCAN relaxation, 127 runs (162 atoms): 112 to 1,257 s each on 16 vCPUs (AMD EPYC, Intel Xeon).", "HSE06 single point, 4 runs (162 atoms): 539 to 985 s each on 16 vCPUs (AMD EPYC, Intel Xeon)."]}